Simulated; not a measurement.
{"formula": "GaAlO3", "space_group": "C2/m", "property": "spin–orbit splittings at the band edges", "method": {"name": "r²SCAN with spin–orbit coupling", "program": "dft", "known_error": "In our tests on 11 semiconductors with no atom heavier than tellurium, r²SCAN's split-off energies were typically 5% under the measured ones (in Carrier and Wei, arXiv:cond-mat/0403409), while its gaps are usually too narrow, and its spin splittings have had only one test against measurement (Sakano et al., arXiv:1205.3005)."}, "notes": ["The bands, and so the gap, were made self-consistent with spin–orbit coupling, with no atom moved.", "The crystal has an inversion, which with time reversal keeps every level twofold, so no band's spins are split.", "Coordinates of k are in the reciprocal axes of the conventional cell.", "The remaining notes are on the crystal's structure and ground state.", "The gap in r²SCAN is typically 20 to 30% too narrow, by our tests."], "structure": {"cell": {"a": 12.003, "b": 2.954, "c": 5.724, "beta": 104.26}, "sites": [["Ga", "4i", 0.0915, 0, 0.2969], ["Al", "4i", 0.3399, 0, 0.1816], ["O", "4i", 0.1651, 0, 0.6174], ["O", "4i", 0.1751, 0, 0.0611], ["O", "4i", 0.4988, 0, 0.2409]], "relaxed_in": "r²SCAN", "starting_structure": "an ordered model of a disordered alloy, made by putting other elements into a structure from the Materials Project or the Crystallography Open Database and relaxing it with the learned potential PET-OMat"}, "values": {"r²SCAN_gap_without_the_coupling_eV": 3.99, "r²SCAN_gap_with_the_coupling_eV": 3.99, "valence_top_at": "zone-boundary point k = (1, 0, −0.5)", "conduction_bottom_at": "Γ", "valence_spin_splitting_meV": 0, "valence_spin_splitting_coefficient_α_eV_Å": 0, "conduction_spin_splitting_meV": 0, "conduction_spin_splitting_coefficient_α_eV_Å": 0}, "measured": ["Measured on AlGaO3 (alloy, R-3c): band gap 6.45 eV (film, XPS energy-loss onset)."], "ground_state": {"method": "r²SCAN", "program": "dft", "energy_above_hull_meV_per_atom": 2, "magnetic_order": "none"}, "notes_on_the_results": {"notes": ["Without the coupling, neither edge is a threefold level that lies clear of the other bands, so no split-off energy is given."]}, "run_times": {"this_property": ["r²SCAN+SOC single point with band energies (10 atoms, 96 k-points, with a search for the band edges over many further k-points): 9 s on 16 vCPUs (AMD EPYC)."]}}